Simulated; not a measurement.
{"formula": "C12H8P8", "space_group": "P-1", "property": "band gap", "method": {"name": "HSE06, without phonons or spin–orbit coupling, but for the values that name the coupling", "program": "dft", "known_error": ""}, "notes": ["Coordinates of k are in the reciprocal axes of the conventional cell."], "values": {"band_gap_eV": 2.83, "gap_type": "indirect, but nearly direct", "valence_top_at": "Γ", "conduction_bottom_at": "zone-boundary point k = (0.5, 0, 0.5)", "least_direct_gap_eV": 2.85, "least_direct_gap_at": "zone-boundary point k = (0.5, 0, 0.5)", "band_gap_with_spin_orbit_eV": 2.83}, "structure": {"cell": {"a": 7.735, "b": 9.922, "c": 10.523, "alpha": 87.45, "beta": 76.21, "gamma": 81.11}, "sites": [["C", "2i", 0.0055, 0.1797, 0.0559], ["C", "2i", 0.0391, 0.2944, 0.9786], ["C", "2i", 0.1133, 0.1326, 0.1423], ["C", "2i", 0.161, 0.519, 0.6723], ["C", "2i", 0.1795, 0.363, 0.9874], ["C", "2i", 0.1962, 0.3788, 0.6514], ["C", "2i", 0.2547, 0.2027, 0.1525], ["C", "2i", 0.2864, 0.318, 0.0746], ["C", "2i", 0.2956, 0.588, 0.6926], ["C", "2i", 0.3659, 0.3071, 0.6517], ["C", "2i", 0.467, 0.5178, 0.689], ["C", "2i", 0.4965, 0.6226, 0.3309], ["H", "2i", 0.0452, 0.6693, 0.0885], ["H", "2i", 0.0285, 0.5745, 0.6724], ["H", "2i", 0.1054, 0.8728, 0.9502], ["H", "2i", 0.0911, 0.3253, 0.6354], ["H", "2i", 0.205, 0.4523, 0.9268], ["H", "2i", 0.2692, 0.6971, 0.7086], ["H", "2i", 0.3953, 0.3722, 0.0815], ["H", "2i", 0.4271, 0.4266, 0.3003], ["P", "2i", 0.0738, 0.9799, 0.2419], ["P", "2i", 0.1653, 0.0598, 0.4043], ["P", "2i", 0.2719, 0.7163, 0.3373], ["P", "2i", 0.3024, 0.8691, 0.4764], ["P", "2i", 0.3231, 0.8381, 0.1525], ["P", "2i", 0.3929, 0.1424, 0.2685], ["P", "2i", 0.4142, 0.1228, 0.6286], ["P", "2i", 0.4541, 0.0506, 0.8257]], "relaxed_in": "r²SCAN+rVV10", "starting_structure": "a measured one from the Crystallography Open Database"}, "ground_state": {"method": "r²SCAN+rVV10", "program": "dft", "energy_above_hull_meV_per_atom": 152, "band_gap_eV": 2.19, "magnetic_order": "none"}, "notes_on_the_results": {"notes": ["Spin–orbit coupling doesn't change the gap in r²SCAN on this structure, and so is taken not to change HSE06's."]}, "run_times": {"this_property": ["HSE06 single point with band energies (56 atoms, 12 k-points, bands at 6 k-points): 85 s on 32 vCPUs (Intel Xeon).", "r²SCAN single point, 2 runs (56 atoms): 15 s (12 k-points) and 34 s (60 k-points) on 16 vCPUs (Intel Xeon).", "r²SCAN single point with band energies, 3 runs (56 atoms, 12 k-points): from 23 s (bands at 15 k-points) to 48 s (bands at 65 k-points) on 16 vCPUs (Intel Xeon), summing to 1.7 min.", "r²SCAN+SOC single point with band energies (56 atoms, 12 k-points, with a search for the band edges over many further k-points): 40 s on 16 vCPUs (Intel Xeon).", "Together these used 96 vCPU-minutes.", "Of these, the runs added for a study of the band edges with spin–orbit coupling (methods run: r²SCAN, r²SCAN+SOC) used 51 vCPU-minutes.", "A calculation may also rest on runs that weren't added for it."]}}